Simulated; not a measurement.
{"formula": "CaPtGa", "space_group": "Pnma", "property": "orbital make-up of the electronic states", "method": {"name": "r²SCAN, with Löwdin's projections of the states", "program": "our DFT code", "known_error": "In our tests on 61 crystals, our DFT code and VASP agreed within 0.05 eV on a centre and 1 point on a share nine times in ten, but another choice of orbitals often changes a share by 10 to 60% of itself, and typically moves a centre by 0.1 eV, or by 0.3 for an early metal's d and 0.7 for a metal's p."}, "notes": ["Our DFT code projects the states on free atoms' orbitals, made orthogonal by Löwdin's method, and our own script averages over energy, so counts and shares are approximate.", "A shell's centre is the mean energy of the middle 80% of its filled states, over all its element's atoms, and its marks are the means around their 10% and 90% points. Its count includes its share of the bonds, so a formally empty shell has one too.", "Energies are from the Fermi level, and states are counted down to −12 eV, or −17 for Ga 4s and Ga 4p. A shell may have gaps between its marks, so its centre is a mean and needn't be a level. Weight in a distant band can pull a mark far out, and the centre too.", "Densities of states are of both spins, and are converged to about 5%, except beside narrow peaks and in dips. Those at the Fermi level are averaged over about 0.1 eV, so beside a steep edge they take in its tail.", "The rest of the states lies in shells that aren't named, such as most elements' outer s, or in no orbital, as between the atoms. Most metals' empty p shells aren't projected on, so their neighbours' counts and shares take in part of that weight.", "The empty d shell of Ca is projected on for the shares, and not for the counts.", "The d shell of Ca is wide enough to take in part of the neighbours' states, so its weight at the Fermi level can be too high.", "These states are calculated without spin–orbit coupling, which would split Pt 5d."], "structure": {"cell": {"a": 7.094, "b": 4.423, "c": 7.571}, "sites": [["Ca", "4c", 0.0133, 0.25, 0.1872], ["Pt", "4c", 0.294, 0.25, 0.8945], ["Ga", "4c", 0.163, 0.25, 0.575]], "relaxed_in": "r²SCAN", "starting_structure": "a measured one from the Crystallography Open Database"}, "values": {"filled_shells": {"Pt 5d": {"electrons_per_atom": 9.2, "centre_eV": -3.37, "lower_mark_eV": -4.5, "upper_mark_eV": -2.3}, "Ga 4s": {"electrons_per_atom": 1.4, "centre_eV": -6.49, "lower_mark_eV": -8.5, "upper_mark_eV": -1.6}, "Ga 4p": {"electrons_per_atom": 2.5, "centre_eV": -2.93, "lower_mark_eV": -5.5, "upper_mark_eV": -0.3}}, "states_at_the_fermi_level_per_eV_per_atom": 0.55, "mean_states_per_eV_per_atom_in_ranges_from_the_fermi_level": {"−1.5 to 0 eV": 0.36, "−0.3 to 0 eV": 0.56, "0 to 0.3 eV": 0.55, "0 to 1.5 eV": 0.45}, "shares_at_the_fermi_level_percent": {"Ga 4p": 48, "Ca 3d": 22, "Pt 5d": 16, "Ga 4s": 3, "the rest": 10}, "states_at_the_fermi_level_per_eV_per_atom_of_its_element": {"Ca 3d": 0.37, "Pt 5d": 0.26, "Ga 4s": 0.057, "Ga 4p": 0.79}}, "ground_state": {"method": "r²SCAN", "program": "our DFT code", "energy_above_hull_meV_per_atom": 0, "magnetic_order": "none"}, "notes_on_the_results": {"notes": ["Within 1.5 eV of the Fermi level the density of states, per eV and atom and averaged over about 0.1 eV, is highest (0.57) at −0.20 eV. Within 1.5 eV of the Fermi level it is lowest (0.22) at −1.30 eV."]}, "run_times": {"this_property": ["Our DFT code, r²SCAN single point with density of states, 2 runs (12 atoms, 200 k-points, 1,350-point k-mesh for the density of states): 27 to 49 s each on 16 vCPUs.", "Of these, the runs added for the analysis of the shells used 13 vCPU-minutes.", "Of these, the runs added for the analysis of the Fermi level used 7.2 vCPU-minutes."]}}